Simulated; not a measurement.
{"formula": "C7H6N2O2S", "space_group": "Pna2_1", "property": "electric field gradients and quadrupole couplings", "method": {"name": "r²SCAN+rVV10", "program": "dft", "known_error": "In our tests on 74 crystals, 83 quadrupole couplings of various elements lay typically 10% from the measured ones, and within 25% four times in five, though small ones can be far off."}, "notes": ["The gradients are for atoms at rest. Vzz is the tensor's principal value of largest size. A coupling is the size of eQVzz/h, for the isotope's tabulated quadrupole moment Q (Stone, IAEA, INDC(NDS)-0833, 2021). A site's number counts its element's sites in the structure's order.", "Our tests had no ²H, and no ¹⁴N in a molecule. Where water or a CH₃, NH₃ or NH₄ group turns, a measured coupling is an average, and can be far smaller."], "caution": "Some of these results are doubtful; see the notes after them.", "values": {"sites": {"C1": {"Vzz_1e21_V_per_m2": 3.68, "asymmetry": 0.2}, "C2": {"Vzz_1e21_V_per_m2": 2.48, "asymmetry": 0.52}, "C3": {"Vzz_1e21_V_per_m2": 2.85, "asymmetry": 0.3}, "C4": {"Vzz_1e21_V_per_m2": 3.05, "asymmetry": 0.07}, "C5": {"Vzz_1e21_V_per_m2": 3.38, "asymmetry": 0.31}, "C6": {"Vzz_1e21_V_per_m2": -2.69, "asymmetry": 0.99}, "C7": {"Vzz_1e21_V_per_m2": 3.98, "asymmetry": 0.08}, "H1": {"Vzz_1e21_V_per_m2": 2.85, "asymmetry": 0.07, "isotope": "2H", "quadrupole_coupling_size_MHz": 0.197, "highest_NQR_line_MHz": 0.151}, "H2": {"Vzz_1e21_V_per_m2": 2.9, "asymmetry": 0.05, "isotope": "2H", "quadrupole_coupling_size_MHz": 0.2, "highest_NQR_line_MHz": 0.152}, "H3": {"Vzz_1e21_V_per_m2": 2.92, "asymmetry": 0.04, "isotope": "2H", "quadrupole_coupling_size_MHz": 0.202, "highest_NQR_line_MHz": 0.153}, "H4": {"Vzz_1e21_V_per_m2": 3.25, "asymmetry": 0.16, "isotope": "2H", "quadrupole_coupling_size_MHz": 0.224, "highest_NQR_line_MHz": 0.177}, "H5": {"Vzz_1e21_V_per_m2": 3.02, "asymmetry": 0.14, "isotope": "2H", "quadrupole_coupling_size_MHz": 0.209, "highest_NQR_line_MHz": 0.164}, "H6": {"Vzz_1e21_V_per_m2": 2.78, "asymmetry": 0.04, "isotope": "2H", "quadrupole_coupling_size_MHz": 0.192, "highest_NQR_line_MHz": 0.146}, "O1": {"Vzz_1e21_V_per_m2": -21.0, "asymmetry": 0.76, "isotope": "17O", "quadrupole_coupling_size_MHz": 13.0, "highest_NQR_line_MHz": 3.58}, "O2": {"Vzz_1e21_V_per_m2": -21.8, "asymmetry": 0.71, "isotope": "17O", "quadrupole_coupling_size_MHz": 13.5, "highest_NQR_line_MHz": 3.75}, "N1": {"Vzz_1e21_V_per_m2": -4.71, "asymmetry": 0.46, "Vzz_axis": "at 89° to the line to its nearest atom, an H", "isotope": "14N", "quadrupole_coupling_size_MHz": 2.33, "highest_NQR_line_MHz": 2.02}, "N2": {"Vzz_1e21_V_per_m2": -2.43, "asymmetry": 0.19, "Vzz_axis": "at 60° to its shortest bond (to O)", "isotope": "14N", "quadrupole_coupling_size_MHz": 1.2, "highest_NQR_line_MHz": 0.956}, "S": {"Vzz_1e21_V_per_m2": 18.5, "asymmetry": 0.78, "isotope": "33S", "quadrupole_coupling_size_MHz": 31.0, "highest_NQR_line_MHz": 17.0}}}, "structure": {"cell": {"a": 8.966, "b": 12.33, "c": 7.088}, "sites": [["C", "4a", 0.0183, 0.1885, 0], ["C", "4a", 0.1007, 0.8481, 0.3668], ["C", "4a", 0.1018, 0.8, 0.1888], ["C", "4a", 0.1817, 0.4033, 0.5973], ["C", "4a", 0.1791, 0.4515, 0.7733], ["C", "4a", 0.2121, 0.9245, 0.4051], ["C", "4a", 0.2087, 0.8271, 0.0553], ["H", "4a", 0.0176, 0.7399, 0.156], ["H", "4a", 0.0982, 0.4248, 0.4935], ["H", "4a", 0.0946, 0.5101, 0.8103], ["H", "4a", 0.1595, 0.0789, 0.886], ["H", "4a", 0.2406, 0.1666, 0.0521], ["H", "4a", 0.2059, 0.7889, 0.9177], ["O", "4a", 0.1123, 0.9657, 0.6956], ["O", "4a", 0.1777, 0.5402, 0.1202], ["N", "4a", 0.1485, 0.1414, 0.9786], ["N", "4a", 0.2165, 0.9804, 0.5847], ["S", "4a", 0.0141, 0.7075, 0.6461]], "relaxed_in": "r²SCAN+rVV10", "starting_structure": "a measured one from the Crystallography Open Database"}, "ground_state": {"method": "r²SCAN+rVV10", "program": "dft", "energy_above_hull_meV_per_atom": 387, "magnetic_order": "none"}, "notes_on_the_results": {"notes": ["By Löwdin's projections, N1's p orbital along the axis of Vzz holds 1.53 electrons, and the two across it 1.30 each on average; N2's p orbital along the axis of Vzz holds 1.13 electrons, and the two across it 1.06 each on average. These counts move charge from anions to cations, so they compare only between sites with like neighbours, and to about 0.03 electron. In our tests such counts followed large changes of a gradient, but not always those of about 10%.", "Where the asymmetry is near 1, Vzz's sign and axis say little.", "The remaining notes are on the crystal's structure and ground state.", "Its volume ends 6% smaller than in the measured structure from which it began. The calculation leaves out thermal and zero-point expansion.", "In our tests on crystals of molecules, so narrow a gap in r²SCAN+rVV10 was typically 25 to 40% narrower than HSE06's, which may itself be too narrow."]}, "run_times": {"this_property": ["r²SCAN+rVV10 single point with electric field gradients (72 atoms, 48 k-points): 20 s on 16 vCPUs (AMD EPYC).", "r²SCAN+rVV10 single point (72 atoms, 48 k-points): 45 s on 16 vCPUs (AMD EPYC).", "Together these used 17 vCPU-minutes."]}}